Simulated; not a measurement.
{"formula": "Cu2GeS3", "space_group": "Cmc2_1", "property": "dielectric response", "method": {"name": "r²SCAN perturbation theory, at 0 K", "program": "dft", "known_error": "In our tests against measurements, in r²SCAN, electronic permittivities over 5, in transition metals' compounds, were typically 16% too high (12 crystals), and static ones under 20 in those compounds were 13% off (10, mostly measured at room temperature)."}, "notes": ["In our tests on crystals that have gaps under 1.5 eV and no Pb or Bi, the electronic permittivity was up to 40% off.", "Our six compounds of Cu had electronic permittivities 15 to 38% too high.", "The indices and the reflectance, at normal incidence, hold well below the gap and above the vibrations, and the polarisability is by Clausius and Mossotti's relation. A single permittivity is a mean over directions, and the single index and the reflectance follow from the mean electronic permittivity. The principal indices are listed lowest first, and the birefringence is their spread.", "Tensors have x along a and y in the plane of a and b, and a Born tensor is that of the atom at its site's listed position, with a row for each direction of the field. An element's sites are numbered in the structure's order.", "The listed frequencies are harmonic, at Γ and transverse, with each degenerate set given once. Stability away from Γ wasn't calculated.", "The static permittivity is for a cell that keeps its shape, so it leaves out any part from a piezoelectric strain.", "The remaining notes are on the crystal's structure and ground state.", "r²SCAN puts Cu's and Ag's filled d levels too high, so such a compound's gap is typically 0.6 to 1.1 eV too narrow, and can close."], "caution": "Some of these results are doubtful; see the notes after them.", "structure": {"cell": {"a": 11.091, "b": 6.436, "c": 6.15}, "sites": [["Cu", "8b", 0.1643, 0.1651, 0], ["Ge", "4a", 0, 0.3259, 0.476], ["S", "4a", 0, 0.333, 0.8579], ["S", "8b", 0.1668, 0.1692, 0.3702]], "relaxed_in": "r²SCAN", "starting_structure": "a calculated one from the Open Quantum Materials Database"}, "values": {"static_permittivity": 12.4, "electronic_permittivity": 10.3, "ionic_permittivity": 2.15, "refractive_index": 3.2, "principal_refractive_indices": [3.121, 3.13, 3.35], "birefringence": 0.229, "reflectance_below_the_gap": 0.275, "electronic_polarisability_Å3_per_formula_unit": 19.8, "static_permittivity_tensor": [[11.0, 0, 0], [0, 11.8, 0], [0, 0, 14.5]], "electronic_permittivity_tensor": [[9.74, 0, 0], [0, 9.8, 0], [0, 0, 11.2]], "born_charges_e": [{"site": "Cu", "mean": 0.63, "tensor": [[0.56, -0.06, 0.04], [0.38, 0.62, -0.06], [-0.31, 0.21, 0.71]]}, {"site": "Ge", "mean": 3.05, "tensor": [[2.89, 0, 0], [0, 2.89, 0.53], [0, -0.28, 3.36]]}, {"site": "S1", "mean": -1.7, "tensor": [[-0.65, 0, 0], [0, -1.92, -1.51], [0, -1.42, -2.53]]}, {"site": "S2", "mean": -1.3, "tensor": [[-1.68, 0.34, 0.33], [0.38, -1.11, -0.24], [0.17, -0.09, -1.12]]}], "infrared_active_frequencies_cm-1": [68, 87, 97, 102, 107, 113, 123, 149, 152, 158, 180, 250, 256, 260, 268, 275, 286, 289, 294, 319, 320, 331, 370, 386, 404], "permittivity_that_each_adds": [0.02, 0.0, 0.01, 0.0, 0.0, 0.0, 0.03, 0.0, 0.01, 0.04, 0.0, 0.59, 0.13, 0.2, 0.03, 0.07, 0.16, 0.01, 0.02, 0.28, 0.02, 0.12, 0.14, 0.03, 0.23], "other_optical_frequencies_cm-1": [64, 86, 104, 157, 248, 270, 287, 400], "highest_polar_longitudinal_frequency_cm-1": 418}, "ground_state": {"method": "r²SCAN", "program": "dft", "energy_above_hull_meV_per_atom": 16, "magnetic_order": "none"}, "notes_on_the_results": {"notes": ["The k-mesh may be coarse for the vibrations. It wasn't refined further, since a small error in their forces would change the static permittivity by under 4%.", "The least direct gap is only 0.70 eV in r²SCAN, whose gaps are usually too narrow, so the electronic permittivity and the figures that grow with it may be too large. In our tests r²SCAN's ε∞ was 7% above measurement in GaAs, but 29% in Cu₂O, whose band edge has d states.", "Of the 2.15 that the ions add to the mean permittivity, 0.59 comes from the vibration at 250 cm⁻¹ (kinetic energy 70% S and 20% Cu), 0.28 from that at 319 cm⁻¹ (89% S) and 0.23 from that at 404 cm⁻¹ (71% S and 29% Ge). The polar vibrations' mean frequency, weighted by what each adds and taken over inverse squares, is 280 cm⁻¹. That leaves out those under 158 cm⁻¹, which together add only 0.08.", "The lowest optical vibration's kinetic energy is 65% Cu, 22% S and 13% Ge, and the highest one's 71% S and 29% Ge.", "The remaining notes are on the crystal's structure and ground state.", "Another structure of this formula, one from the Materials Project in space group Cc, lies 7 meV per atom below the crystal."]}, "run_times": {"this_property": ["r²SCAN DFPT Γ-point phonons, permittivity and Born charges with their ground state (12 atoms, 180 k-points, 576-point k-mesh for the density and further k-points of its own for the field's response): 2.6 min on 16 vCPUs (AMD EPYC)."]}}